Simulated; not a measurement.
{"formula": "Fe3Ir2", "space_group": "C2/m", "property": "orbital make-up of the electronic states", "method": {"name": "r²SCAN, with Löwdin's projections of the states", "program": "our DFT code", "known_error": "In our tests on 61 crystals, our DFT code and VASP agreed within 0.05 eV on a centre and 1 point on a share nine times in ten, but another choice of orbitals often changes a share by 10 to 60% of itself, and typically moves a centre by 0.1 eV, or by 0.3 for an early metal's d and 0.7 for a metal's p."}, "notes": ["Our DFT code projects the states on free atoms' orbitals, made orthogonal by Löwdin's method, and our own script averages over energy, so counts and shares are approximate.", "A shell's centre is the mean energy of the middle 80% of its filled states, over all its element's atoms, and its marks are the means around their 10% and 90% points. Its count includes its share of the bonds, so a formally empty shell has one too.", "Energies are from the Fermi level, and states are counted down to −12 eV. A shell may have gaps between its marks, so its centre is a mean and needn't be a level. Weight in a distant band can pull a mark far out, and the centre too.", "Densities of states are of both spins, and are converged to about 5%, except beside narrow peaks and in dips. Those at the Fermi level are averaged over about 0.1 eV, so beside a steep edge they take in its tail.", "The rest of the states lies in shells that aren't named, such as most elements' outer s, or in no orbital, as between the atoms. Most metals' empty p shells aren't projected on, so their neighbours' counts and shares take in part of that weight.", "These states are calculated without spin–orbit coupling, which would split Ir 5d.", "The remaining notes are on the crystal's structure and ground state.", "r²SCAN puts the magnetic metals Cr, Fe and Co too low in energy beside many of their compounds, so one that has been made can seem unstable, most of all where that element is among its competing phases.", "r²SCAN can give a metal moments that are too large, or that the real one lacks, and can choose the wrong order."], "structure": {"cell": {"a": 8.169, "b": 3.747, "c": 5.831, "beta": 133.19}, "sites": [["Fe", "2a", 0, 0, 0], ["Fe", "4i", 0.1964, 0, 0.599], ["Ir", "4i", 0.4088, 0, 0.205]], "relaxed_in": "r²SCAN", "starting_structure": "a calculated one from the Alexandria database"}, "values": {"filled_shells": {"Fe 3d": {"electrons_per_atom": 6.6, "centre_eV": -3.37, "lower_mark_eV": -5.5, "upper_mark_eV": -0.9}, "Ir 5d": {"electrons_per_atom": 8.1, "centre_eV": -3.57, "lower_mark_eV": -6.0, "upper_mark_eV": -1.0}}, "states_at_the_fermi_level_per_eV_per_atom": 0.61, "mean_states_per_eV_per_atom_in_ranges_from_the_fermi_level": {"−1.5 to 0 eV": 0.96, "−0.3 to 0 eV": 0.57, "0 to 0.3 eV": 0.68, "0 to 1.5 eV": 1.14}, "shares_at_the_fermi_level_percent": {"Fe 3d": 58, "Ir 5d": 31, "the rest": 11}, "states_at_the_fermi_level_per_eV_per_atom_of_its_element": {"Fe 3d": 0.59, "Ir 5d": 0.47}}, "ground_state": {"method": "r²SCAN", "program": "our DFT code", "energy_above_hull_meV_per_atom": 99, "magnetic_order": "antiferromagnetic"}, "notes_on_the_results": {"notes": ["Within 1.5 eV of the Fermi level the density of states, per eV and atom and averaged over about 0.1 eV, is highest (1.94) at +1.40 eV. Within 1.5 eV of the Fermi level it is lowest (0.48) at −0.30 eV."]}, "run_times": {"this_property": ["Our DFT code, r²SCAN single point with density of states (10 atoms, 400 k-points, 2,888-point k-mesh for the density of states, spin-polarised): 67 s on 16 vCPUs (AMD EPYC)."]}}